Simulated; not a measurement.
{"formula": "BaSnF6", "space_group": "Fm-3m", "property": "band gap", "method": {"name": "HSE06, without phonons or spin–orbit coupling, but for the values that name the coupling", "program": "dft"}, "notes": ["The change that spin–orbit coupling makes to the gap is from HSE06 made self-consistent with it."], "caution": "The crystal's structure or ground state is in some doubt; see the notes after the results.", "values": {"band_gap_eV": 8.17, "gap_type": "direct", "valence_top_at": "Γ", "conduction_bottom_at": "Γ", "least_direct_gap_eV": 8.17, "band_gap_with_spin_orbit_eV": 8.16, "least_direct_gap_with_spin_orbit_eV": 8.16}, "structure": {"cell": {"a": 9.119}, "sites": [["Ba", "4a", 0, 0, 0], ["Sn", "4b", 0.5, 0.5, 0.5], ["F", "24e", 0.2837, 0, 0]], "relaxed_in": "r²SCAN", "starting_structure": "a calculated one from the Alexandria database"}, "ground_state": {"method": "r²SCAN", "program": "dft", "energy_above_hull_meV_per_atom": 60, "band_gap_eV": 6.82, "band_gap_with_spin_orbit_eV": 6.81, "magnetic_order": "none"}, "notes_on_the_results": {"notes": ["The remaining notes are on the crystal's structure and ground state.", "The crystal lies 60 meV per atom above another structure of this formula, one from the Materials Project in space group R-3."], "on_the_method": {"known_error": "In our tests on 19 halides to which it gave over 6 eV, HSE06 was 2 eV narrower than the measured gap on average."}}, "run_times": {"this_property": ["HSE06 single point with band energies (8 atoms, 3×3×3 k-mesh, bands at 3 k-points): 12 s on 16 vCPUs (AMD EPYC).", "HSE06 single point (8 atoms, 3×3×3 k-mesh): 6 s on 16 vCPUs (AMD EPYC).", "HSE06+SOC single point (8 atoms, 3×3×3 k-mesh): 13 s on 16 vCPUs (AMD EPYC).", "Together these used 8.3 vCPU-minutes."]}}